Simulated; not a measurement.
{"formula": "P2TeS6", "space_group": "R3", "property": "point defect", "of": {"defect": "As on S's site", "site": ["S", "9b", 0, 0.6828, 0.1427]}, "method": {"name": "r²SCAN+rVV10 supercell at one k-point, searched from several starting structures in PBEsol, corrected for its size, and set against HSE06's band edges", "program": "VASP 6.6.1, with our DFT code for the band edges and the permittivity, and pydefect 0.10.1 for the correction", "known_error": "Twenty-four acceptors' levels were 0.26 eV from measured ones on average, and mostly too deep; formation energies were 0.5 eV off for Schottky and Frenkel pairs, nearly all in halides, and a like calculation of neutral oxygen vacancies was 0.8 eV off."}, "notes": ["Charges from +1 to −3 were calculated, in a supercell of 54 atoms whose images lie 11.4 Å apart. There, at one mean-value k-point, away from Γ, VASP relaxed 18 defect structures with PBEsol, and then, with r²SCAN+rVV10, the best at each charge that the defect held. A relaxation stops, often at its first step in the second functional, once it is predicted to gain under 4 meV more in the first or 8 meV in the second, and that gain is counted. One that runs out of steps may have up to 50 meV left. The size correction (after Kumagai and Oba) uses a static permittivity of 6 to 32 by axis. Of two sites it is on the one that is lowest at a charge of −1, by 0.05 eV in PBEsol. Its other charges were started only there, and on another site its levels may differ.", "Only the nearest neighbours are listed, so longer bonds may be left out.", "The remaining notes are on the crystal's structure and ground state.", "The gap in r²SCAN+rVV10 is typically 20 to 30% too narrow, by our tests.", "With spin–orbit coupling a gap in r²SCAN+rVV10 is usually too narrow, so it needn't be nearer the real one than the gap without."], "caution": "Some of these results are doubtful; see the notes after them.", "structure": {"cell": {"a": 6.141, "c": 19.541}, "sites": [["P", "3a", 0, 0, 0], ["P", "3a", 0, 0, 0.1136], ["Te", "3a", 0, 0, 0.3896], ["S", "9b", 0, 0.6828, 0.1427], ["S", "9b", -0.0084, 0.3126, 0.9712]], "relaxed_in": "r²SCAN+rVV10", "starting_structure": "a guess, made by putting other elements into another crystal's structure, and relaxing or resizing it with learned potentials"}, "values": {"host_band_gap_eV": 1.99, "stable_charges": null, "transition_levels": [{"charges": "0/-1", "above_valence_band_eV": null, "below_conduction_band_eV": null}], "formation_energy_with_fermi_level_at_valence_band_top_eV": {"0": null, "-1": 2.46}, "formation_energy_with_fermi_level_in_mid_gap_eV": 1.47, "growth_for_these_energies": {"favours_the_defect": "most", "chemical_potentials_from_elements_at_0_K_eV": {"As": -0.61, "S": -0.06}, "in_equilibrium_with": ["elemental Te", "solid P₄S₁₀ from the Materials Project", "solid AsPS₄ (structure by analogy)"]}}, "ground_state": {"method": "r²SCAN+rVV10", "program": "our DFT code", "energy_above_hull_meV_per_atom": 0, "magnetic_order": "none"}, "notes_on_the_results": {"notes": ["Aligned by the mean electrostatic potential, HSE06's valence-band top lies 0.21 eV below r²SCAN+rVV10's, and its conduction-band bottom 0.17 eV above r²SCAN+rVV10's, whose gap is 1.62 eV with the supercell's settings. These values leave out spin–orbit coupling, which narrows the ground state's gap by 0.17 eV. Unless it is said below, a deep level stays put while those edges move, so its depth changes by that edge's shift.", "The level (0/−1) isn't settled: at a charge of 0, its hole might trap itself in so polar a crystal, and no distortion that would trap it was calculated. Whatever that state's energy, the charges +1 and −1 cross 0.51 eV above the valence-band top and 1.48 eV below the conduction-band bottom, so the acceptor level is at least that deep.", "At a charge of −1, it has 1 P at 2.23 Å and 1 Te at 2.57 Å, where S had 1 P at 2.03 Å and 1 Te at 2.69 Å, and lies 0.3 Å off the site. At a charge of +1, it has 1 S at 2.36 Å, 1 P at 2.45 Å and 1 Te at 2.74 Å, where S had 1 P at 2.03 Å and 1 Te at 2.69 Å, and lies 0.7 Å off the site, and one S atom has moved 1.1 Å towards the defect's site. At a charge of −3, it has 1 P at 2.26 Å and 1 Te at 2.57 Å, where S had 1 P at 2.03 Å and 1 Te at 2.69 Å, and 3 S atoms have moved 0.6 to 0.8 Å off their sites.", "The following capture's numbers are only for information, and aren't settled, since the energy of one of its two charges isn't. At a charge of −3 the defect can capture a hole from the valence-band top, which frees 1.26 eV. The atoms then move, by 3.9 amu^½ Å in mass-weighted distance, and give 0.23 eV to phonons, so the emission peaks at 1.03 eV. By the forces that set off that motion, the phonons' mean energy is 26 meV, and so the Huang–Rhys factor is 8.9. That makes the band 0.18 eV wide at half its height in the cold, and 0.27 eV at 300 K. The two states' parabolas cross 1.1 eV up, which is the classical barrier to capture without light. Any error in HSE06's gap passes into these energies. This capture is at the level (−2/−3), 1.26 eV above the valence-band top and 0.74 eV below the conduction-band bottom. That isn't among the levels above, since the state at a charge of −2 misses being stable by 0.18 eV where it comes nearest. In that state, with one unpaired electron and 49% of the atoms' spin on one Te, it has 1 P at 2.24 Å and 1 Te at 2.55 Å, where S had 1 P at 2.03 Å and 1 Te at 2.69 Å.", "At a charge of −3 at least one starting structure didn't settle, or rearranged the whole cell, and is left out.", "These further numbers aren't settled. A state at a charge of 0 isn't counted, since a carrier might trap itself more deeply. If it is counted, then by r²SCAN+rVV10's own states, at +1, 0, −1, −2 and −3, (+1/0) lies 0.32 eV above the valence-band top, and (0/−1) lies 0.70 eV above the valence-band top.", "At a charge of −3, but for the move of the conduction-band bottom to HSE06's, electrons are bound hardly more deeply than in the perfect crystal, if at all, and may lie on the host. So that charge isn't counted. Whether a charge more positive than 0 is stable isn't known, since that turns on an energy that this method can't give. Whether a charge more negative than −1 is stable isn't known, since that turns on an energy that this method can't give.", "These numbers aren't settled, and are only for information. The charges that came out stable are +1, −1 and −3. With the Fermi level at the valence-band top, the formation energy came out at 1.44 eV at a charge of +1, 2.39 eV or less at 0, 4.08 eV at −2 and 5.33 eV at −3. A bound isn't a run's energy, but that of the next charge with a weakly bound carrier added. Counted from the valence-band top, the runs put the level (+1/−1) at 0.51 eV and the level (−1/−3) at 1.44 eV."]}, "run_times": {"this_property": ["Our DFT code, r²SCAN single point, 2 runs (9 atoms): 8 s (4×4×4 k-mesh) and 14 s (200 k-points) on 4 vCPUs (AMD EPYC).", "Our DFT code, r²SCAN single point with band energies, 3 runs (9 atoms, 4×4×4 k-mesh): from 30 s (bands at 30 k-points) to 37 s (bands at 49 k-points) on 4 vCPUs (Intel Xeon), summing to 1.7 min.", "Our DFT code, HSE06 single point with band energies (9 atoms, 4×4×4 k-mesh, bands at 3 k-points): 92 s on 16 vCPUs (AMD EPYC).", "Our DFT code, r²SCAN single point with band energies (9 atoms, 98 k-points, bands at 4 k-points): 6 s on 4 vCPUs (AMD EPYC).", "Our DFT code, r²SCAN DFPT Γ-point phonons, permittivity and Born charges with their ground state (9 atoms, 81 k-points, further k-points of its own for the field's response): 22 s on 16 vCPUs (AMD EPYC).", "pydefect, finite-size charge corrections, 21 runs: 2 to 3 s each on 4 vCPUs (AMD EPYC), summing to 50 s.", "Its runs, timed or not, include those on the perfect crystal, and any on an element, but not those behind its hull of competing phases."]}}